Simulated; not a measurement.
{"material": "amorphous SiO₂/largely crystalline HfO₂ with an oxide layer of 50% Ca and 50% Sn", "family": "dipole layers between amorphous silica and largely crystalline hafnia", "design": {"dopant": "Sn", "codopant": "Ca", "share": 50}, "added_cations_1e14_per_cm2": {"Ca": 3.63, "Sn": 3.63}, "method": "Learned potentials made this structure. NEP89 quenched the two films, and PET-MAD relaxed them, and then, with every mass set to 25 u, melted the middle of the stack at 5000 K, held it at 3200 K for 4.5 ps, cooled it to 1400 K in 9 ps and then to 100 K, and relaxed it. r²SCAN at 500 eV (PAW, Γ point, dipole correction) then relaxed it for up to 12 steps, towards 0.12 eV/Å. Atoms tagged 0 stayed where the potentials put them, and those tagged 2 moved as one body. The undoped stacks' and crystalline oxides' values were calculated beforehand in the DFT code, with the same PAW files. A threshold shift is the vacuum step of a blank, which is the same stack with a layer of HfO₂, less this stack's.", "check_against_measurements": "This method missed its check: for six elements, differences between mean shifts were 0.32 V off, where 0.25 was allowed and predicting no change gives 0.44. That supports a large change's direction, and not its size. The other quantities are unchecked. No measured shift was compared for Ca. No measured shift was compared for Sn.", "limits": "There is no silicon channel, gate metal or fixed charge, and the layer was put at the interface by hand. The potentials have no explicit long-range electrostatics. PET-MAD's energies favour large dipoles more than r²SCAN's do, so it probably exaggerates differences between layers. The slab's free faces can set its gap. The melt's height is fixed by an assumed volume for each oxide, which the added thickness mostly repeats.", "note": "This is one small glass. Its step scatters from glass to glass by 0.6 to 1.2 V, depending on the layer, so only the mean of many is a prediction. A state's shares are as the DFT code divides it among the atoms, and another division would give other shares.", "zero_of_the_shifts": "The blank only adds HfO₂ to HfO₂, which should shift nothing, yet its vacuum step lies 0.26 ± 0.05 V from that of the stack with no layer, for an unknown cause. So the zero of these shifts is unsure by about that much, and those from the blank were mostly more negative than the measured ones.", "threshold_shift_of_all_cells_V": {"mean": -0.522, "standard_error": 0.074, "cells": 123, "mean_from_the_stack_with_no_layer": -0.273}, "r2SCAN": {"vacuum_step_hafnia_less_silica_eV": 0.543, "slab_gap_eV": 1.646, "highest_filled_state_shares": {"Si": 0.0, "O": 0.95, "Hf": 0.05, "Sn": 0.0, "Ca": 0.0}, "lowest_empty_state_shares": {"Si": 0.03, "O": 0.56, "Hf": 0.02, "Sn": 0.39, "Ca": 0.01}, "threshold_shift_V": -2.071, "largest_force_left_eV_per_angstrom": 0.087, "dopants": {"Ca": {"effective_coordination_number": 4.1, "oxygen_bond_angstrom": 2.297, "share_of_its_oxygens_on_Si": 0.38, "share_of_its_oxygens_on_Hf": 0.62}, "Sn": {"effective_coordination_number": 4.64, "oxygen_bond_angstrom": 2.009, "share_of_its_oxygens_on_Si": 0.19, "share_of_its_oxygens_on_Hf": 0.69}}, "Si_O_Si_bridges": 45, "oxygens_on_one_Si": 6, "O_O_bonds": 0}, "structure_from_the_learned_potentials": {"cell_angstrom": [10.5, 10.5, 29.0], "elements": "Si O O O O O O O O O Si O Si O O Si Si Si O O O O Si O O O O O Si O O Si O O O Si Si O O O O O O O O Si O Si O O Si Si Si O Si Si Si Si O O Si O O Si O O O Si O O Si O O O Hf Hf Hf O O Hf Hf O O O O Hf O O O Hf O O Hf O O O Hf O O Hf Hf Hf O Hf O O O O Hf O Hf O O O Hf Hf O O O O Hf O Hf O Hf O O O O Hf O O O O O O O Hf O O O O Hf Hf O Sn Ca O O O O O Ca O O Sn Sn O O O Sn Ca O Ca", "tags": "10111111100010110000100100100100111111000100100010111111100011001100011121121111111122221112121212122121122122222111212221212212122211211121122211111111111111111111", "positions_angstrom": [[6.766, 4.532, 11.858], [1.604, 3.578, 8.668], [9.298, 1.273, 9.831], [0.076, 3.22, 10.806], [8.169, 5.293, 11.59], [7.988, 9.611, 9.748], [7.055, 0.252, 11.921], [5.83, 4.728, 10.513], [5.447, 9.297, 10.586], [5.848, 6.997, 9.031], [1.526, 3.075, 7.135], [8.261, 9.441, 5.404], [7.664, 1.543, 12.703], [1.726, 1.472, 7.07], [9.968, 7.087, 11.844], [0.456, 8.386, 11.946], [8.939, 3.014, 6.05], [4.393, 4.19, 7.077], [9.164, 0.213, 7.527], [5.529, 4.785, 6.018], [3.77, 0.879, 10.448], [5.599, 0.946, 6.232], [9.341, 0.075, 5.909], [0.396, 9.145, 10.478], [7.541, 5.536, 7.588], [2.897, 3.779, 6.471], [7.011, 2.943, 12.143], [0.413, 10.182, 5.647], [8.28, 0.438, 8.847], [1.92, 7.602, 11.943], [4.138, 5.215, 8.31], [7.196, 8.347, 6.036], [1.537, 5.21, 11.111], [7.46, 8.013, 11.691], [1.203, 0.997, 11.445], [10.238, 1.659, 11.102], [1.514, 8.754, 9.335], [6.214, 5.385, 13.12], [1.435, 9.415, 7.887], [3.192, 10.084, 5.999], [8.231, 4.339, 5.347], [9.313, 1.523, 12.452], [5.116, 2.912, 7.773], [6.744, 0.899, 8.562], [8.543, 6.833, 9.627], [7.1, 5.345, 6.028], [7.702, 2.66, 7.074], [7.386, 6.855, 8.532], [2.962, 9.017, 9.979], [7.171, 6.848, 5.348], [1.518, 3.715, 10.299], [4.947, 5.767, 9.618], [2.832, 1.466, 11.663], [2.716, 4.178, 14.219], [4.228, 9.991, 9.808], [8.502, 6.827, 11.237], [6.992, 9.421, 11.002], [1.708, 10.411, 6.631], [7.702, 8.119, 7.565], [9.097, 1.572, 5.258], [6.982, 6.194, 14.368], [7.373, 4.956, 15.355], [4.488, 10.1, 8.228], [6.295, 1.896, 7.371], [1.538, 7.107, 9.316], [5.158, 9.613, 16.202], [5.653, 8.899, 6.054], [4.717, 10.113, 6.619], [10.487, 3.394, 6.561], [2.72, 3.029, 11.112], [2.278, 6.635, 10.687], [3.843, 6.366, 10.626], [4.574, 6.016, 23.742], [1.014, 6.061, 20.074], [3.772, 4.049, 15.914], [6.012, 9.52, 22.215], [10.191, 2.434, 18.27], [3.216, 3.675, 17.738], [9.764, 9.302, 16.013], [7.64, 0.777, 19.596], [2.371, 7.786, 19.557], [6.247, 0.805, 18.147], [6.272, 2.513, 20.065], [0.762, 4.291, 18.208], [2.132, 6.018, 23.69], [0.762, 2.519, 22.21], [9.824, 9.518, 23.741], [4.898, 0.769, 21.924], [3.457, 5.888, 19.541], [4.934, 2.424, 18.369], [8.797, 9.536, 19.881], [10.147, 7.769, 21.927], [4.923, 9.622, 18.299], [4.899, 7.768, 21.928], [3.746, 7.888, 17.95], [10.148, 4.269, 21.926], [10.171, 9.521, 18.351], [2.132, 2.519, 23.683], [6.248, 6.104, 20.075], [8.678, 4.267, 23.319], [6.015, 2.518, 22.22], [7.54, 4.281, 19.566], [9.824, 6.018, 23.741], [7.635, 7.794, 19.645], [3.494, 9.516, 19.844], [4.898, 4.267, 21.927], [2.174, 0.766, 21.728], [8.758, 2.57, 19.707], [0.763, 6.019, 22.215], [2.132, 9.522, 23.688], [3.426, 4.266, 23.316], [7.383, 2.521, 23.697], [7.426, 4.264, 21.735], [6.308, 7.764, 18.041], [2.275, 4.173, 19.569], [10.198, 6.091, 18.418], [7.426, 0.774, 21.735], [8.782, 4.364, 17.838], [7.425, 7.768, 21.734], [4.573, 9.518, 23.739], [3.426, 0.767, 23.313], [0.98, 2.471, 20.034], [6.012, 6.017, 22.217], [0.95, 0.751, 18.085], [3.427, 7.767, 23.317], [7.383, 9.522, 23.688], [6.254, 9.502, 20.021], [2.176, 4.27, 21.729], [0.979, 9.506, 20.035], [8.677, 7.768, 23.318], [9.826, 2.517, 23.739], [10.147, 0.768, 21.924], [5.932, 4.316, 18.267], [5.011, 2.597, 16.132], [4.573, 2.516, 23.742], [3.54, 2.516, 19.898], [10.01, 4.432, 13.87], [2.361, 0.758, 19.591], [7.383, 6.019, 23.69], [9.988, 2.611, 16.152], [0.971, 7.791, 18.091], [2.175, 7.768, 21.733], [0.763, 9.518, 22.214], [8.678, 0.768, 23.318], [8.377, 7.133, 14.264], [1.244, 5.179, 13.498], [9.725, 0.791, 14.852], [8.956, 0.691, 17.976], [4.416, 5.794, 16.425], [5.96, 7.307, 14.865], [8.923, 7.816, 18.049], [1.492, 6.906, 14.451], [7.269, 8.606, 16.167], [3.455, 1.18, 13.083], [3.711, 0.761, 18.04], [9.197, 4.388, 15.787], [5.029, 6.171, 18.337], [7.476, 1.249, 14.26], [10.128, 6.112, 16.266], [8.752, 5.987, 19.843], [10.199, 7.7, 14.942], [3.919, 7.806, 15.586], [0.086, 9.116, 13.328], [5.129, 0.88, 14.746]]}, "structure_after_r2SCAN": {"cell_angstrom": [10.5, 10.5, 29.0], "elements": "Si O O O O O O O O O Si O Si O O Si Si Si O O O O Si O O O O O Si O O Si O O O Si Si O O O O O O O O Si O Si O O Si Si Si O Si Si Si Si O O Si O O Si O O O Si O O Si O O O Hf Hf Hf O O Hf Hf O O O O Hf O O O Hf O O Hf O O O Hf O O Hf Hf Hf O Hf O O O O Hf O Hf O O O Hf Hf O O O O Hf O Hf O Hf O O O O Hf O O O O O O O Hf O O O O Hf Hf O Sn Ca O O O O O Ca O O Sn Sn O O O Sn Ca O Ca", "tags": "10111111100010110000100100100100111111000100100010111111100011001100011121121111111122221112121212122121122122222111212221212212122211211121122211111111111111111111", "positions_angstrom": [[6.645, 4.467, 11.673], [1.604, 3.578, 8.668], [9.251, 1.334, 9.798], [0.022, 3.257, 10.853], [8.044, 5.244, 11.449], [7.993, 9.604, 9.719], [7.02, 0.221, 11.864], [5.791, 4.607, 10.288], [5.415, 9.284, 10.547], [5.848, 6.997, 9.031], [1.526, 3.075, 7.135], [8.261, 9.441, 5.404], [7.548, 1.548, 12.633], [1.726, 1.472, 7.07], [9.916, 6.924, 11.854], [0.366, 8.307, 11.952], [8.939, 3.014, 6.05], [4.393, 4.19, 7.077], [9.164, 0.213, 7.527], [5.529, 4.785, 6.018], [3.759, 0.92, 10.404], [5.599, 0.946, 6.232], [9.341, 0.075, 5.909], [0.311, 9.044, 10.468], [7.541, 5.536, 7.588], [2.897, 3.779, 6.471], [6.903, 2.9, 11.98], [0.413, 10.182, 5.647], [8.28, 0.438, 8.847], [1.859, 7.583, 11.942], [4.138, 5.215, 8.31], [7.196, 8.347, 6.036], [1.453, 5.226, 11.005], [7.431, 7.99, 11.601], [1.13, 0.994, 11.302], [10.162, 1.684, 11.098], [1.483, 8.752, 9.345], [5.901, 5.386, 12.757], [1.435, 9.415, 7.887], [3.192, 10.084, 5.999], [8.231, 4.339, 5.347], [9.212, 1.52, 12.421], [5.116, 2.912, 7.773], [6.744, 0.899, 8.562], [8.574, 6.838, 9.591], [7.1, 5.345, 6.028], [7.702, 2.66, 7.074], [7.386, 6.855, 8.532], [2.902, 9.086, 10.019], [7.171, 6.848, 5.348], [1.469, 3.728, 10.288], [4.921, 5.774, 9.595], [2.745, 1.472, 11.577], [1.89, 3.996, 13.882], [4.197, 10.01, 9.805], [8.432, 6.773, 11.195], [6.964, 9.406, 10.947], [1.708, 10.411, 6.631], [7.702, 8.119, 7.565], [9.097, 1.572, 5.258], [6.439, 6.204, 14.093], [6.65, 4.974, 15.133], [4.488, 10.1, 8.228], [6.295, 1.896, 7.371], [1.589, 7.12, 9.287], [4.47, 9.562, 15.881], [5.653, 8.899, 6.054], [4.717, 10.113, 6.619], [10.487, 3.394, 6.561], [2.678, 3.036, 11.065], [2.26, 6.62, 10.688], [3.831, 6.354, 10.629], [3.652, 5.99, 23.404], [0.139, 6.067, 19.758], [2.964, 4.007, 15.591], [5.091, 9.493, 21.877], [9.322, 2.408, 18.044], [2.348, 3.673, 17.385], [9.078, 9.245, 15.801], [6.75, 0.746, 19.271], [1.505, 7.757, 19.219], [5.394, 0.789, 17.78], [5.366, 2.471, 19.722], [-0.115, 4.262, 17.972], [1.21, 5.992, 23.353], [-0.16, 2.492, 21.872], [8.903, 9.492, 23.404], [3.976, 0.743, 21.586], [2.572, 5.865, 19.163], [4.065, 2.394, 18.045], [7.898, 9.501, 19.559], [9.225, 7.742, 21.589], [4.068, 9.592, 17.956], [3.977, 7.741, 21.59], [2.895, 7.856, 17.574], [9.226, 4.243, 21.588], [9.307, 9.487, 18.071], [1.21, 2.493, 23.345], [5.332, 6.09, 19.73], [7.756, 4.241, 22.981], [5.094, 2.492, 21.882], [6.639, 4.247, 19.259], [8.903, 5.992, 23.404], [6.741, 7.757, 19.328], [2.615, 9.479, 19.486], [3.976, 4.241, 21.59], [1.252, 0.74, 21.39], [7.852, 2.533, 19.434], [-0.159, 5.993, 21.878], [1.21, 9.496, 23.35], [2.504, 4.24, 22.978], [6.461, 2.495, 23.36], [6.504, 4.238, 21.397], [5.454, 7.719, 17.7], [1.42, 4.146, 19.258], [9.329, 6.054, 18.166], [6.504, 0.747, 21.397], [7.924, 4.294, 17.564], [6.503, 7.742, 21.396], [3.651, 9.491, 23.401], [2.504, 0.74, 22.975], [0.103, 2.408, 19.706], [5.09, 5.991, 21.88], [0.092, 0.704, 17.717], [2.505, 7.74, 22.979], [6.461, 9.495, 23.35], [5.354, 9.479, 19.663], [1.254, 4.244, 21.391], [0.101, 9.484, 19.702], [7.755, 7.741, 22.98], [8.904, 2.491, 23.401], [9.225, 0.741, 21.586], [5.048, 4.298, 17.954], [4.252, 2.62, 15.865], [3.652, 2.489, 23.404], [2.648, 2.485, 19.556], [9.26, 4.32, 13.666], [1.49, 0.719, 19.25], [6.461, 5.993, 23.352], [9.358, 2.642, 15.955], [0.104, 7.759, 17.763], [1.253, 7.742, 21.395], [-0.159, 9.492, 21.876], [7.756, 0.742, 22.98], [7.874, 7.061, 14.018], [0.457, 5.108, 13.273], [9.407, 0.755, 14.888], [8.095, 0.666, 17.657], [3.658, 5.757, 16.02], [5.374, 7.317, 14.476], [8.054, 7.771, 17.729], [0.863, 6.758, 14.301], [6.584, 8.57, 15.931], [3.279, 1.142, 13.012], [2.849, 0.728, 17.691], [8.436, 4.319, 15.559], [4.159, 6.148, 17.97], [7.237, 1.32, 14.171], [9.424, 6.004, 16.038], [7.845, 5.954, 19.541], [9.628, 7.632, 14.846], [3.283, 7.789, 15.169], [-0.168, 9.06, 13.255], [4.826, 0.914, 14.654]]}, "run_times": ["melt and quench of 2 cells with the learned potential PET-MAD, 64 runs (164 atoms): 2,916 to 5,098 s each on 4 vCPUs (AMD EPYC, Intel Xeon).", "r²SCAN relaxation, 128 runs (164 atoms): 119 to 1,020 s each on 16 vCPUs (AMD EPYC, Intel Xeon).", "HSE06 single point, 2 runs (164 atoms): 821 to 843 s each on 16 vCPUs (Intel Xeon)."]}